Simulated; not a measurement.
{"formula": "CoRhIr2", "space_group": "I-4m2", "property": "electric field gradients and quadrupole couplings", "method": {"name": "r²SCAN", "program": "dft", "known_error": "These runs use the DFT code's usual PAW data, as the ground state did."}, "notes": ["The gradients are for atoms at rest. Vzz is the tensor's principal value of largest size. A coupling is the size of eQVzz/h, for the isotope's tabulated quadrupole moment Q (Stone, IAEA, INDC(NDS)-0833, 2021). A site's number counts its element's sites in the structure's order.", "Spin–orbit coupling is left out, which can move the gradients at and beside Ir. In our tests it moved some heavy elements' by next to nothing, and Bi's in Bi₂Se₃ by over half.", "The remaining notes are on the crystal's structure and ground state.", "r²SCAN puts the magnetic metals Cr, Fe and Co too low in energy beside many of their compounds, so one that has been made can seem unstable, most of all where that element is among its competing phases.", "r²SCAN can give a metal moments that are too large, or that the real one lacks, and can choose the wrong order."], "caution": "Some of these results are doubtful; see the notes after them.", "structure": {"cell": {"a": 3.782, "c": 7.491}, "sites": [["Co", "2a", 0, 0, 0], ["Rh", "2c", 0, 0.5, 0.25], ["Ir", "2b", 0, 0, 0.5], ["Ir", "2d", 0, 0.5, 0.75]], "relaxed_in": "r²SCAN", "starting_structure": "a calculated one from the Alexandria database"}, "values": {"sites": {"Co": {"Vzz_1e21_V_per_m2": 5.15, "asymmetry": 0.15, "isotope": "59Co", "quadrupole_coupling_size_MHz": 52.3, "highest_NQR_line_MHz": 11.2}, "Rh": {"Vzz_1e21_V_per_m2": 1.4, "asymmetry": 0.06}, "Ir1": {"Vzz_1e21_V_per_m2": -4.84, "asymmetry": 0.01, "isotope": "191Ir", "quadrupole_coupling_size_MHz": 95.5, "highest_NQR_line_MHz": 47.7}, "Ir2": {"Vzz_1e21_V_per_m2": 1.82, "asymmetry": 0.51, "isotope": "191Ir", "quadrupole_coupling_size_MHz": 36.0, "highest_NQR_line_MHz": 18.7}}}, "ground_state": {"method": "r²SCAN", "program": "dft", "energy_above_hull_meV_per_atom": 22, "magnetic_order": "antiferromagnetic", "kind_of_order_is_decided_in_this_method": false}, "notes_on_the_results": {"notes": ["By Löwdin's projections in the DFT code, Ir1's d orbitals hold 7.91 electrons, and dxy + dx²−y² − (dxz + dyz)/2 − dz² is +0.07, with z along the axis of Vzz; Ir2's d orbitals hold 7.91 electrons, and dxy + dx²−y² − (dxz + dyz)/2 − dz² is +0.02, with z along the axis of Vzz. These counts move charge from anions to cations, so they compare only between sites with like neighbours, and to about 0.03 electron. A positive imbalance makes Vzz more positive, but uneven p orbitals, which aren't counted, often outweigh it.", "The gradient at Ir1 and Ir2 is less sure than the known error says.", "At Co and Rh, a coarser mesh of k-points may change the gradient by up to a quarter, or by 0.04 × 10²¹ V/m² where it is small.", "The gradients are those of the magnetic state, whose order, uneven filling of the orbitals or slight distortion can give a site a gradient or an asymmetry that the structure's symmetry forbids. Where it makes a site's atoms differ, the largest is given. Vzz runs from −4.84 to −4.62 at Ir1, from +1.13 to +1.82 at Ir2 and from +0.99 to +1.40 at Rh. An NQR line leaves out the hyperfine field of that order, which would split it.", "The remaining notes are on the crystal's structure and ground state.", "The magnetic order is undecided, since the lowest states are too close to rank with confidence.", "In its magnetic order, a distortion shifts atoms by up to 0.02 Å, which is averaged out in the structure that is given."]}, "run_times": {"this_property": ["r²SCAN single point with electric field gradients (16 atoms, 960 k-points, spin-polarised): 9.7 min on 16 vCPUs (Intel Xeon).", "r²SCAN single point with electric field gradients on a coarser k-mesh as a check (16 atoms, 432 k-points, spin-polarised): 6.1 min on 16 vCPUs (Intel Xeon).", "r²SCAN single point (16 atoms, 1,200 k-points, spin-polarised): 13 min on 16 vCPUs (AMD EPYC).", "Together these used 7.6 vCPU-hours."]}}